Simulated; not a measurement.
{"formula": "ZnGe2F6", "space_group": "C2/c", "property": "refractive index and optical absorption", "method": {"name": "r²SCAN by independent particles, moved to HSE06's gap, without excitons, local fields, phonons or spin–orbit coupling", "program": "dft", "known_error": "In our tests on 54 crystals with direct gaps over 1.2 eV, it missed the refractive index measured below the gap by 3% on average, while Abbe numbers were about a quarter too high, and absorption near the edge was often only half the measured."}, "notes": ["The onsets rest on HSE06's gap, which is too narrow in such halides, and leave out excitons, which lower a real edge and so take back part of that error. In our tests on five, that gap lay from 1.5 eV under the measured edge of absorption to 0.3 above it.", "Coordinates of k are in the reciprocal axes of the conventional cell.", "The remaining notes are on the crystal's structure and ground state.", "The gap of a halide in r²SCAN is typically 25 to 35% too narrow, by our tests."], "values": {"refractive_index_at_long_wavelengths": 1.65, "electronic_permittivity": 2.74, "refractive_index_at_589_nm": 1.68, "refractive_index_at_589_nm_by_polarisation": {"at 14° from c": 1.65, "along b": 1.68, "at 28° from a": 1.72}, "birefringence_at_long_wavelengths": 0.057, "birefringence_at_589_nm": 0.068, "abbe_number": 33, "onset_of_direct_absorption_at_1_per_μm_eV": 5.58, "onset_above_band_gap_eV": 0.15, "onset_of_direct_absorption_at_10_per_μm_eV": 5.7, "direct_absorption_at_589_nm_per_μm": 0, "efficiency_of_an_ideal_solar_cell_0.5_μm_thick_by_direct_absorption_percent": 0.0}, "structure": {"cell": {"a": 9.24, "b": 11.02, "c": 5.406, "beta": 104.39}, "sites": [["Zn", "4e", 0, 0.07, 0.25], ["Ge", "8f", 0.1536, 0.3712, 0.145], ["F", "8f", 0.1011, 0.3731, 0.4565], ["F", "8f", 0.1196, 0.0631, 0.6118], ["F", "8f", 0.139, 0.2014, 0.1584]], "relaxed_in": "r²SCAN", "starting_structure": "a calculated one from the Alexandria database"}, "ground_state": {"method": "r²SCAN", "program": "dft", "energy_above_hull_meV_per_atom": 111, "magnetic_order": "none"}, "notes_on_the_results": {"notes": ["Every transition is moved up by 0.90 eV, which makes the least direct gap 5.54 eV, as in HSE06. The band gap in HSE06 is 5.43 eV, and without phonons nothing is absorbed between the two.", "The transition across r²SCAN's least direct gap, at a point near k = (0.34, 0.06, −0.07), is weak: its Kane energy 2|p|²/m is 0.03 eV, as a mean over polarisations. The first transition at that point whose mean Kane energy is 1 eV or more lies 1.22 eV higher.", "The polarisations' onsets lie close together: their spread, from where one reaches 1 per μm to where all do, is 0.08 eV.", "Up to 13 eV, the mean ε₂, smoothed by 0.1 eV, has peaks of 3.2 at 6.5 eV, 2.7 at 7.5 eV and 2.6 at 8.5 eV."]}, "run_times": {"this_property": ["HSE06 single point with band energies (18 atoms, 24 k-points, bands at 9 k-points): 20 s on 16 vCPUs (AMD EPYC).", "r²SCAN single point with independent-particle optics (18 atoms, 75 k-points, 139 bands, k·p interpolation between the k-points): 67 s on 4 vCPUs (AMD EPYC).", "r²SCAN single point with independent-particle optics (18 atoms, 75 k-points, 1 k-point for the optics, 36 empty bands): 28 s on 4 vCPUs (AMD EPYC).", "Together these used 12 vCPU-minutes."]}}